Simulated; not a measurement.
{"material": "amorphous Zr₆₂Ni₂₁Ta₁₇", "family": "amorphous metals", "design": {"base": "Zr", "second": "Ta", "second_percent": 17, "third": "Ni", "third_percent": 21, "fourth": null, "fourth_percent": 0}, "nominal_atomic_percent": {"Ni": 21.0, "Ta": 17.0, "Zr": 62.0}, "method": "One cell of this glass, which learned potentials quenched from the melt and DFT then relaxed. One cell's values scatter about the glass's. So fast a quench leaves more disorder than a real glass has, and the composition may really crystallise or unmix. VASP then calculated the cells in r²SCAN at one k-point, without spin. A cell counts as relaxed if no force is over 0.15 eV/Å. For the moduli, our DFT code relaxed the atoms of this cell further, to a tolerance of 0.01 eV/Å, in r²SCAN at one k-point, at VASP's volume and with spin treated as in VASP. No atom moved by more than 0.04 Å. Our DFT code then relaxed the atoms again under each of six strains, at ±1%. A cell gives no moduli if an atom then moves by over 0.15 Å. One k-point is coarse for a metal, so a finer mesh could move the moduli either way. The moduli are Voigt's averages, an upper bound. Neighbours are counted within the mean of their solid-angle shells, and their means are over the atoms. The mean bond length averages each kind of bond's median. The formation energy is from the elements' crystals and molecules, whose runs had their own cutoff and k-meshes, with no correction.", "check_against_measurements": {"summary": "Against measurements on amorphous metals, this method's mean error, and its root-mean-square error in a change, were: density 3% high and 9% (31 cases); Young's modulus 9% low and 17% (58 cases, and 2 with no value). Over amorphous materials of all sorts, they were 1% high and 2% for 50 bond lengths, and 1% high and 13% for 53 coordination numbers. No formation energy or thermal conductivity was compared. Magnetisations were compared almost only for alloys rich in Fe, Co and Ni. The spins start parallel, so a dilute alloy can keep a moment here and really be no ferromagnet, as Co₄₅Y₅₅ did, with 0.12 T. Moduli for which DFT relaxed the atoms under strain, as here, weren't compared with measurements. In those that were, a learned potential proposed how the atoms shift, which relaxes them less fully, and so gives stiffer values. So this record's method is probably further below measured moduli, on average, than that comparison shows.", "properties": {"density": {"bar": "missed, with an error in a change of 9%, against a bar of 5.5% and 80% for predicting no change", "least_change_taken_as_resolved": "10%"}, "Young's modulus": {"bar": "unchecked", "least_change_taken_as_resolved": "22%"}}}, "atoms_in_the_cell": {"Ni": 21, "Ta": 18, "Zr": 63}, "density_g_per_cm3": 8.475, "youngs_modulus_gpa": 57.623, "mean_coordination": 12.235, "mean_bond_length_angstrom": 3.038, "formation_energy_ev_per_atom": -0.035, "bulk_modulus_gpa": 116.285, "shear_modulus_gpa": 20.327, "failures": [], "structure_from_the_learned_potential": {"cubic_cell_side_angstrom": 12.623, "positions_angstrom": {"Ni": [[1.927, 6.266, 3.291], [10.953, 10.573, 11.923], [12.49, 9.826, 4.765], [1.131, 9.277, 10.798], [6.356, 5.113, 3.48], [10.11, 6.069, 0.25], [5.115, 4.665, 6.893], [8.669, 11.34, 0.589], [7.519, 9.514, 5.582], [9.045, 2.126, 2.131], [8.629, 2.595, 7.253], [11.093, 2.107, 7.498], [9.575, 12.335, 3.224], [0.142, 11.036, 1.264], [1.453, 8.822, 8.403], [4.584, 10.248, 11.614], [11.852, 4.057, 4.304], [6.758, 9.95, 12.547], [8.628, 8.39, 9.367], [5.647, 7.635, 2.972], [2.4, 0.978, 3.816]], "Ta": [[6.635, 2.549, 3.676], [4.841, 8.198, 0.536], [0.61, 0.85, 8.256], [9.943, 7.509, 2.3], [5.837, 10.507, 9.496], [11.975, 2.164, 11.676], [0.639, 6.94, 9.952], [1.967, 3.618, 0.408], [12.46, 4.885, 11.611], [3.292, 8.329, 2.744], [5.659, 11.47, 6.976], [4.94, 0.246, 4.256], [2.554, 4.962, 10.465], [4.92, 5.709, 12.01], [3.452, 12.553, 11.914], [1.821, 3.39, 3.057], [4.749, 0.649, 9.185], [9.985, 3.616, 0.24]], "Zr": [[2.276, 9.925, 0.369], [1.887, 1.947, 10.503], [8.596, 1.511, 11.516], [7.783, 7.195, 4.446], [3.265, 3.107, 8.04], [1.878, 8.235, 5.303], [0.292, 4.097, 8.679], [2.661, 6.3, 7.783], [9.288, 4.657, 3.068], [9.94, 3.313, 9.574], [4.775, 11.02, 1.747], [9.702, 2.039, 4.716], [6.884, 3.352, 0.873], [7.244, 0.328, 1.998], [6.629, 2.941, 9.37], [0.421, 8.535, 2.628], [10.765, 0.223, 9.623], [4.16, 5.162, 2.123], [8.67, 10.922, 10.734], [10.678, 0.324, 0.738], [2.674, 11.202, 9.411], [9.075, 8.501, 12.288], [7.625, 9.609, 2.448], [7.431, 4.329, 5.767], [10.586, 10.204, 1.964], [0.436, 11.928, 11.268], [3.017, 0.248, 6.525], [12.168, 12.237, 3.753], [1.432, 0.679, 1.255], [5.17, 9.756, 4.649], [7.748, 12.13, 5.072], [2.1, 6.769, 0.27], [12.268, 7.537, 7.169], [7.89, 5.041, 11.275], [0.557, 10.83, 6.935], [11.354, 6.749, 4.568], [11.98, 8.093, 12.443], [2.319, 10.987, 3.668], [0.504, 2.071, 5.587], [11.85, 2.552, 2.274], [6.192, 12.593, 11.736], [12.332, 5.471, 1.932], [10.413, 6.455, 9.975], [5.144, 5.606, 9.195], [11.372, 9.51, 9.482], [10.641, 12.461, 6.494], [9.424, 7.413, 7.01], [3.677, 9.439, 7.347], [5.88, 1.764, 6.616], [7.937, 5.536, 8.42], [4.31, 1.804, 1.818], [3.517, 8.078, 10.354], [4.534, 2.809, 11.419], [1.308, 5.102, 5.504], [9.981, 9.638, 4.893], [10.602, 4.488, 6.569], [7.813, 0.385, 8.578], [3.969, 3.23, 4.831], [6.295, 8.071, 7.454], [8.597, 10.339, 7.733], [4.535, 6.524, 5.147], [6.579, 7.904, 10.75], [7.279, 6.49, 1.29]]}}, "structure_relaxed_by_dft": {"cubic_cell_side_angstrom": 12.611, "positions_angstrom": {"Ni": [[2.045, 6.215, 3.233], [10.923, 10.571, 12.025], [12.501, 9.713, 4.767], [1.201, 9.311, 10.801], [6.377, 5.197, 3.506], [10.137, 6.015, 0.061], [5.153, 4.596, 6.943], [8.617, 11.31, 0.683], [7.492, 9.483, 5.584], [9.029, 2.132, 2.115], [8.593, 2.56, 7.254], [11.079, 2.159, 7.493], [9.551, 12.271, 3.233], [0.139, 11.03, 1.36], [1.444, 8.895, 8.43], [4.527, 10.305, 11.574], [11.821, 4.089, 4.273], [6.73, 9.913, 12.494], [8.663, 8.308, 9.359], [5.712, 7.684, 2.96], [2.306, 1.045, 3.868]], "Ta": [[6.575, 2.705, 3.613], [4.829, 8.213, 0.501], [0.662, 0.902, 8.142], [9.94, 7.375, 2.115], [5.932, 10.496, 9.511], [12.019, 2.157, 11.754], [0.657, 6.961, 9.939], [2.042, 3.524, 0.345], [12.432, 4.871, 11.586], [3.359, 8.29, 2.791], [5.654, 11.466, 6.987], [4.885, 0.286, 4.207], [2.547, 4.891, 10.411], [4.912, 5.688, 11.966], [3.392, 12.453, 12.006], [1.825, 3.416, 3.038], [4.78, 0.597, 9.083], [10.007, 3.613, 0.289]], "Zr": [[2.188, 9.875, 0.448], [1.852, 1.876, 10.473], [8.613, 1.54, 11.438], [7.859, 7.249, 4.381], [3.232, 3.06, 8.017], [2.012, 8.301, 5.341], [0.259, 4.153, 8.624], [2.607, 6.263, 7.71], [9.288, 4.622, 3.14], [9.966, 3.316, 9.536], [4.769, 11.019, 1.758], [9.516, 1.984, 4.689], [6.873, 3.346, 0.801], [7.23, 0.397, 1.983], [6.517, 2.945, 9.343], [0.505, 8.418, 2.645], [10.85, 0.203, 9.567], [4.238, 5.122, 2.092], [8.738, 10.99, 10.789], [10.602, 0.331, 0.761], [2.633, 11.309, 9.36], [9.033, 8.51, 12.273], [7.569, 9.619, 2.435], [7.45, 4.395, 5.806], [10.617, 10.131, 2.065], [0.383, 11.886, 11.336], [2.961, 0.143, 6.398], [12.193, 12.192, 3.857], [1.461, 0.646, 1.365], [5.121, 9.76, 4.69], [7.708, 12.051, 5.056], [2.114, 6.694, 0.248], [12.249, 7.57, 7.118], [7.878, 5.041, 11.233], [0.44, 10.824, 6.984], [11.265, 6.839, 4.509], [12.013, 8.126, 12.424], [2.352, 10.958, 3.641], [0.418, 2.133, 5.589], [11.819, 2.469, 2.383], [6.2, 12.584, 11.686], [12.36, 5.425, 1.906], [10.438, 6.455, 9.918], [5.058, 5.692, 9.171], [11.367, 9.5, 9.493], [10.543, 12.518, 6.515], [9.359, 7.342, 6.943], [3.716, 9.433, 7.506], [5.92, 1.732, 6.541], [7.873, 5.53, 8.453], [4.307, 1.855, 1.818], [3.492, 8.086, 10.369], [4.493, 2.72, 11.412], [1.273, 5.219, 5.4], [10.005, 9.681, 5.054], [10.544, 4.508, 6.483], [7.852, 0.372, 8.554], [3.924, 3.312, 4.842], [6.303, 8.026, 7.435], [8.665, 10.296, 7.819], [4.577, 6.447, 5.169], [6.582, 7.931, 10.716], [7.267, 6.448, 1.269]]}}, "run_times": ["tight r²SCAN relaxation in our DFT code, 6 runs (98 to 105 atoms): 73 to 195 s each on 16 vCPUs (AMD EPYC, Intel Xeon).", "r²SCAN relaxations in our DFT code at a strain of each sign, 27 runs (98 to 105 atoms): 107 to 410 s each on 16 vCPUs (AMD EPYC, Intel Xeon)."]}